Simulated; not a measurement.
{"formula": "Mg4Al3", "space_group": "C2/m", "property": "plasma frequency and Fermi velocity", "method": {"name": "r²SCAN", "program": "The DFT code and BoltzTraP2 26.3.1", "known_error": "In our tests on 28 metals, its plasma frequencies missed the measured ones by 13% in the median and were mostly too high, most of all in the magnets Fe and FeSn, at 1.7 and 2.6 times the measured."}, "notes": ["BoltzTraP2 interpolated the bands from 9029 irreducible k-points. The sums over the Fermi surface are at 300 K, without spin–orbit coupling. The plasma frequency is Drude's, unscreened. All electrons are taken to have one mean free path λ, which isn't calculated. Correlations that make electrons heavier are left out."], "caution": "The crystal's structure or ground state is in some doubt; see the notes after the results.", "values": {"plasma_frequency_eV": 7.94, "rms_fermi_velocity_1e5_m_per_s": 11.2, "resistivity_times_mean_free_path_1e-16_ohm_m2": 9.22, "lowest_plasma_frequency_eV": 7.15, "highest_plasma_frequency_eV": 8.59, "resistivity_times_mean_free_path_along_best_axis_1e-16_ohm_m2": 8.15, "resistivity_times_mean_free_path_along_worst_axis_1e-16_ohm_m2": 10.9}, "structure": {"cell": {"a": 9.519, "b": 4.266, "c": 6.776, "beta": 97.91}, "sites": [["Mg", "4i", 0.2893, 0, 0.8507], ["Mg", "4i", 0.4278, 0, 0.29], ["Al", "2a", 0, 0, 0], ["Al", "4i", 0.1435, 0, 0.4274]], "relaxed_in": "r²SCAN", "starting_structure": "a calculated one from the Alexandria database"}, "ground_state": {"method": "r²SCAN", "program": "dft", "energy_above_hull_meV_per_atom": 49, "magnetic_order": "none"}, "notes_on_the_results": {"notes": ["The plasma frequency is 8.59 eV at 3° from [101], 8.00 along b and 7.15 at 16° from [10−1], with a root mean square of 7.94. On their own k-mesh, these sums have 0.37 states per eV and atom at the Fermi level.", "The resistivity times λ is 8.15 × 10⁻¹⁶ Ω m² at 3° from [101], 9.02 along b and 10.9 at 16° from [10−1], with a harmonic mean of 9.22.", "The remaining notes are on the crystal's structure and ground state.", "Another structure of this formula, one from Alexandria in space group P6/mmm, lies 10 meV per atom below the crystal."]}, "run_times": {"this_property": ["r²SCAN single point with band energies, 13 runs (7 atoms, 360 k-points): from 4 s (bands at 164 k-points) to 43 s (bands at 2,257 k-points) on 16 vCPUs, summing to 3.5 min.", "BoltzTraP2, band interpolation and Boltzmann transport, 3 runs (7 atoms): from 11 s (6 bands, 164 irreducible k-points) to 17 s (7 bands, 1,107 irreducible k-points) on 4 vCPUs (Intel Xeon), summing to 39 s.", "BoltzTraP2, band interpolation and Boltzmann transport, 2 runs (7 atoms, 7 bands): 29 s (3,333 irreducible k-points) and 3.3 min (9,029 irreducible k-points) on 32 vCPUs (AMD EPYC).", "Together these used 3.0 vCPU-hours."]}}